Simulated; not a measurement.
{"formula": "C8H7ClN2", "space_group": "C2/c", "property": "electric field gradients and quadrupole couplings", "method": {"name": "r²SCAN+rVV10", "program": "dft", "known_error": "In our tests on 74 crystals, 83 quadrupole couplings of various elements lay typically 10% from the measured ones, and within 25% four times in five, though small ones can be far off."}, "notes": ["The gradients are for atoms at rest. Vzz is the tensor's principal value of largest size. A coupling is the size of eQVzz/h, for the isotope's tabulated quadrupole moment Q (Stone, IAEA, INDC(NDS)-0833, 2021). A site's number counts its element's sites in the structure's order.", "Our tests had no ²H, and no ¹⁴N in a molecule. Where water or a CH₃, NH₃ or NH₄ group turns, a measured coupling is an average, and can be far smaller.", "The remaining notes are on the crystal's structure and ground state.", "In a crystal of molecules, the gap in r²SCAN+rVV10 was typically 35 to 45% narrower than by G₀W₀ in our tests."], "caution": "Some of these results are doubtful; see the notes after them.", "values": {"sites": {"C1": {"Vzz_1e21_V_per_m2": 4.21, "asymmetry": 0.18}, "C2": {"Vzz_1e21_V_per_m2": -2.15, "asymmetry": 0.03}, "C3": {"Vzz_1e21_V_per_m2": -3.35, "asymmetry": 0.99}, "C4": {"Vzz_1e21_V_per_m2": 2.76, "asymmetry": 0.2}, "C5": {"Vzz_1e21_V_per_m2": -3.05, "asymmetry": 0.14}, "C6": {"Vzz_1e21_V_per_m2": 2.08, "asymmetry": 0.25}, "C7": {"Vzz_1e21_V_per_m2": 2.72, "asymmetry": 0.15}, "C8": {"Vzz_1e21_V_per_m2": 2.1, "asymmetry": 0.28}, "H1": {"Vzz_1e21_V_per_m2": 2.66, "asymmetry": 0.11, "isotope": "2H", "quadrupole_coupling_size_MHz": 0.184, "highest_NQR_line_MHz": 0.143}, "H2": {"Vzz_1e21_V_per_m2": 2.76, "asymmetry": 0.08, "isotope": "2H", "quadrupole_coupling_size_MHz": 0.191, "highest_NQR_line_MHz": 0.147}, "H3": {"Vzz_1e21_V_per_m2": 2.58, "asymmetry": 0.07, "isotope": "2H", "quadrupole_coupling_size_MHz": 0.179, "highest_NQR_line_MHz": 0.137}, "H4": {"Vzz_1e21_V_per_m2": 2.86, "asymmetry": 0.05, "isotope": "2H", "quadrupole_coupling_size_MHz": 0.198, "highest_NQR_line_MHz": 0.151}, "H5": {"Vzz_1e21_V_per_m2": 2.88, "asymmetry": 0.09, "isotope": "2H", "quadrupole_coupling_size_MHz": 0.199, "highest_NQR_line_MHz": 0.153}, "H6": {"Vzz_1e21_V_per_m2": 2.86, "asymmetry": 0.06, "isotope": "2H", "quadrupole_coupling_size_MHz": 0.198, "highest_NQR_line_MHz": 0.151}, "H7": {"Vzz_1e21_V_per_m2": 2.85, "asymmetry": 0.08, "isotope": "2H", "quadrupole_coupling_size_MHz": 0.197, "highest_NQR_line_MHz": 0.152}, "N1": {"Vzz_1e21_V_per_m2": 5.88, "asymmetry": 0.88, "isotope": "14N", "quadrupole_coupling_size_MHz": 2.9, "highest_NQR_line_MHz": 2.81}, "N2": {"Vzz_1e21_V_per_m2": -10.9, "asymmetry": 0.19, "isotope": "14N", "quadrupole_coupling_size_MHz": 5.4, "highest_NQR_line_MHz": 4.31}, "Cl": {"Vzz_1e21_V_per_m2": 34.5, "asymmetry": 0.09, "Vzz_axis": "towards a neighbouring C", "isotope": "35Cl", "quadrupole_coupling_size_MHz": 68.2, "highest_NQR_line_MHz": 34.1}}}, "structure": {"cell": {"a": 16.863, "b": 5.919, "c": 15.58, "beta": 101.09}, "sites": [["C", "8f", 0.048, 0.1648, 0.3925], ["C", "8f", 0.1072, 0.4926, 0.9573], ["C", "8f", 0.1635, 0.309, 0.6618], ["C", "8f", 0.1737, 0.107, 0.62], ["C", "8f", 0.1907, 0.2781, 0.3884], ["C", "8f", 0.2024, 0.074, 0.3476], ["C", "8f", 0.2243, 0.4695, 0.6773], ["C", "8f", 0.2467, 0.0637, 0.5949], ["H", "8f", -0.0028, 0.2367, 0.4169], ["H", "8f", 0.0314, 0.1424, 0.3218], ["H", "8f", 0.0644, 0.0025, 0.4241], ["H", "8f", 0.1259, 0.0173, 0.1067], ["H", "8f", 0.1551, 0.0521, 0.8351], ["H", "8f", 0.2149, 0.372, 0.2085], ["H", "8f", 0.2455, 0.4058, 0.9378], ["N", "8f", 0.1003, 0.3298, 0.997], ["N", "8f", 0.116, 0.323, 0.4128], ["Cl", "8f", 0.0728, 0.3595, 0.6961]], "relaxed_in": "r²SCAN+rVV10", "starting_structure": "a measured one from the Crystallography Open Database"}, "ground_state": {"method": "r²SCAN+rVV10", "program": "dft", "energy_above_hull_meV_per_atom": 330, "magnetic_order": "none"}, "notes_on_the_results": {"notes": ["Among the atoms of Cl, Vzz lies along 2 different directions.", "By Löwdin's projections, Cl's p orbital along the axis of Vzz holds 1.28 electrons, and the two across it 1.94 each on average. These counts move charge from anions to cations, so they compare only between sites with like neighbours, and to about 0.03 electron. In our tests such counts followed large changes of a gradient, but not always those of about 10%.", "Where the asymmetry is near 1, Vzz's sign and axis say little.", "The remaining notes are on the crystal's structure and ground state.", "Its volume ends 8% smaller than in the measured structure from which it began. The calculation leaves out thermal and zero-point expansion."]}, "run_times": {"this_property": ["r²SCAN+rVV10 single point with electric field gradients (72 atoms, 60 k-points): 30 s on 16 vCPUs (Intel Xeon).", "r²SCAN+rVV10 single point (72 atoms, 60 k-points): 59 s on 16 vCPUs (Intel Xeon).", "Together these used 24 vCPU-minutes."]}}